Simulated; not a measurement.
{"formula": "CaZnNiF6", "space_group": "P4_2nm", "property": "magnetic ordering temperature, exchange couplings and magnons", "method": {"name": "r²SCAN+U (U = 2.4 eV on Ni) fit to collinear orders' energies, with a classical Monte Carlo", "program": "The DFT code and UppASD 6.0.2", "known_error": "On oxides and fluorides with a U it was mostly too low, and came within a quarter of the measured ordering temperature for 7 of 9 in our first test but only 1 of 11 in a second, where it gave 0.1 to 2 times the measured one, and it was far too high for a ferromagnetic iodide."}, "notes": ["These values belong to the calculated collinear order, which may well not be the real one, and another order would have others.", "The couplings are from the energies of collinear orders, with the relaxed crystal held. 12 runs were made, in cells of up to 36 atoms. The k-meshes have 24 to 75 points.", "The model leaves out anisotropy, which can hold a collinear order against a small gain.", "The Curie–Weiss temperature is much rougher than an ordering temperature, and can have the wrong sign where couplings compete.", "A coupling's neighbours are the number of such pairs that an atom of its first site has, on average.", "With the same couplings, quantum spins S would have mean-field and Curie–Weiss temperatures (S + 1)/S times as large as these classical ones.", "With a U the couplings and magnons may still be too strong. Classical spins order too low, which can hide that in the temperature.", "The remaining notes are on the crystal's structure and ground state.", "In our tests on five chlorides and bromides, the gap in r²SCAN with a U was up to 1.5 eV too narrow. We have tested no fluoride, whose gap may be several eV too narrow.", "r²SCAN+U can choose the wrong magnetic order, or give one to a crystal that really has none."], "caution": "Some of these results are doubtful; see the notes after them.", "values": {"neel_temperature_K": null, "mean_field_temperature_K": null, "curie_weiss_temperature_K": -1.8, "model_keeps_the_order": false, "magnon_bandwidth_meV": null, "mean_spins_with_what_they_induce_μB": {"Ni": 2.0}, "chief_couplings": [{"pair": "Ni–Ni", "distance_Å": 4.86, "neighbours": 4, "spins": "half opposed", "J_meV": -0.04}, {"pair": "Ni–Ni", "distance_Å": 5.93, "neighbours": 8, "spins": "half opposed", "J_meV": 0.01}, {"pair": "Ni–Ni", "distance_Å": 6.88, "neighbours": 2, "spins": "opposed", "J_meV": -0.19}]}, "structure": {"cell": {"a": 4.864, "c": 9.665}, "sites": [["Ca", "2a", 0, 0, 0], ["Zn", "2a", 0, 0, 0.3324], ["Ni", "2a", 0, 0, 0.6677], ["F", "4c", 0.1794, 0.1794, 0.5018], ["F", "4c", 0.205, 0.205, 0.8188], ["F", "4c", 0.2072, 0.2072, 0.1799]], "relaxed_in": "r²SCAN+U (U = 2.4 eV on Ni)", "starting_structure": "a calculated one from the Alexandria database"}, "ground_state": {"method": "r²SCAN+U", "program": "dft", "energy_above_hull_meV_per_atom": 45, "magnetic_order": "antiferromagnetic", "kind_of_order_is_decided_in_this_method": false}, "notes_on_the_results": {"notes": ["They are fitted to E = −Σ J e·e over pairs of unit vectors, so a positive J favours parallel spins. There are 4 couplings, out to 6.9 Å, which take in those of longer bonds. The fit misses the energies by 0.00 meV per spin, where those energies span 0.50 meV per spin.", "All of one atom's couplings add up to: Ni +0.38 meV. In such a sum each counts as positive where it favours this order. In the model, parallel spins lie 0.43 meV per spin above this order, with the structure held.", "Cooled in UppASD, the model ends in a spiral or canted state, under 0.01 meV per spin below this order. That gain is 2.5% of the cooled state's energy. In that state the Ni–Ni pairs at 4.86 Å that are parallel in this order have a mean cosine of −0.14, and the Ni–Ni pairs at 4.86 Å that are opposed in this order have a mean cosine of −0.12.", "In a classical Monte Carlo (UppASD) the cooled state orders at 0.22 K, against 1.5 K in mean field. Since that state isn't the collinear order that was calculated, neither of its temperatures is given as a value. In one direction its order has next to no stiffness, since its layers or chains are hardly coupled or since couplings cancel, and a lone layer or chain of such spins never quite orders. So the Monte Carlo's figure is only an estimate: the temperature at which the order spreads across the finite sample that was simulated, or across one of its layers. Whether and where the real crystal orders would depend on its anisotropy and on quantum fluctuations, which are left out.", "The remaining notes are on the crystal's structure and ground state.", "The magnetic order is undecided, since the lowest states are too close to rank with confidence.", "The gap depends on the order: in r²SCAN+U and on the same k-points, another state, with a net moment of 2.0 μB per formula unit, has a gap that is 0.20 eV narrower."]}, "run_times": {"this_property": ["r²SCAN+U single point, 6 runs (36 atoms, spin-polarised): from 20 s to 26 s (both of those: 24 k-points) on 16 vCPUs (AMD EPYC), summing to 2.2 min.", "r²SCAN+U single point, 6 runs (spin-polarised): from 25 s (18 atoms, 75 k-points) to 50 s (36 atoms, 32 k-points) on 4 vCPUs (AMD EPYC), summing to 4.1 min.", "UppASD, classical Heisenberg Monte Carlo temperature scan with the model's ground state (4 spins and 28 couplings per cell, supercells of some thousands of spins): 50 s on 16 vCPUs (AMD EPYC).", "Together these used 64 vCPU-minutes."]}}